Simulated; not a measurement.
{"formula": "C18H42O2OsP2", "space_group": "P-1", "property": "band gap", "method": {"name": "HSE06, without phonons or spin–orbit coupling, but for the values that name the coupling", "program": "dft", "known_error": ""}, "notes": ["If this gap lies between the filled and the empty d levels of Os, excitations within that shell can absorb light far below it.", "The change that spin–orbit coupling makes to the gap is from HSE06 made self-consistent with it.", "Coordinates of k are in the reciprocal axes of the conventional cell."], "structure": {"cell": {"a": 7.666, "b": 7.69, "c": 9.132, "alpha": 98.45, "beta": 91.36, "gamma": 100.7}, "sites": [["Os", "1a", 0, 0, 0], ["H", "2i", 0.0623, 0.4363, 0.4006], ["H", "2i", 0.0748, 0.7451, 0.4492], ["H", "2i", 0.0965, 0.0155, 0.641], ["H", "2i", 0.1337, 0.5781, 0.1802], ["H", "2i", 0.1219, 0.5758, 0.9292], ["H", "2i", 0.1572, 0.4351, 0.666], ["H", "2i", 0.1734, 0.1655, 0.4485], ["H", "2i", 0.2428, 0.4026, 0.1054], ["H", "2i", 0.267, 0.8995, 0.426], ["H", "2i", 0.2806, 0.1579, 0.2791], ["H", "2i", 0.2846, 0.712, 0.5108], ["H", "2i", 0.319, 0.407, 0.7948], ["H", "2i", 0.3354, 0.5549, 0.2645], ["H", "2i", 0.354, 0.3371, 0.4266], ["H", "2i", 0.3374, 0.8421, 0.0477], ["H", "2i", 0.374, 0.5678, 0.6754], ["H", "2i", 0.3602, 0.1083, 0.8231], ["H", "2i", 0.4106, 0.1371, 0.6386], ["H", "2i", 0.435, 0.6496, 0.0117], ["H", "2i", 0.4693, 0.956, 0.7131], ["H", "2i", 0.4798, 0.8178, 0.8992], ["C", "2i", 0.1128, 0.3558, 0.3079], ["C", "2i", 0.1882, 0.9235, 0.6524], ["C", "2i", 0.2105, 0.4803, 0.2081], ["C", "2i", 0.216, 0.6465, 0.8592], ["C", "2i", 0.2034, 0.8129, 0.5019], ["C", "2i", 0.2369, 0.2471, 0.3694], ["C", "2i", 0.2687, 0.5069, 0.7409], ["C", "2i", 0.3675, 0.038, 0.7113], ["C", "2i", 0.3762, 0.7463, 0.9601], ["P", "2i", 0.0803, 0.798, 0.7945], ["O", "2i", 0.0063, 0.1658, 0.8879]], "relaxed_in": "r²SCAN+rVV10", "starting_structure": "a measured one from the Crystallography Open Database"}, "values": {"band_gap_eV": 3.64, "gap_type": "indirect, but nearly direct", "valence_top_at": "zone-boundary point k = (0.5, 0, −0.5)", "conduction_bottom_at": "zone-boundary point k = (0.5, −0.5, 0)", "least_direct_gap_eV": 3.65, "least_direct_gap_at": "zone-boundary point k = (0.5, −0.5, 0)", "band_gap_with_spin_orbit_eV": 3.49, "gap_type_with_spin_orbit": "direct, or nearly so", "least_direct_gap_with_spin_orbit_eV": 3.49}, "ground_state": {"method": "r²SCAN+rVV10", "program": "dft", "energy_above_hull_meV_per_atom": 116, "band_gap_eV": 2.44, "band_gap_with_spin_orbit_eV": 2.28, "magnetic_order": "none"}, "run_times": {"this_property": ["HSE06 single point with band energies (65 atoms, 3×3×3 k-mesh, bands at 7 k-points): 65 s on 32 vCPUs (Intel Xeon).", "HSE06 single point with band energies (65 atoms, 8 k-points, bands at 1 k-point): 29 s on 16 vCPUs (Intel Xeon).", "HSE06+SOC single point with band energies (65 atoms, 8 k-points, bands at 1 k-point): 2.0 min on 32 vCPUs (Intel Xeon).", "Together these used 1.8 vCPU-hours."]}}